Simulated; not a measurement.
{"material": "amorphous Al₅₀Zr₃₅Ba₁₅ oxide", "family": "optical oxide films and glasses", "design": {"base": "Al", "second": "Zr", "second_percent": 35, "third": "Ba", "third_percent": 15, "fourth": null, "fourth_percent": 0}, "nominal_atomic_percent": {"Al": 19.23, "Ba": 5.77, "O": 61.54, "Zr": 13.46}, "method": "One cell of this glass, which learned potentials quenched from the melt and DFT then relaxed. One cell's values scatter about the glass's. Springs kept the hot anions from pairing. So fast a quench leaves more disorder than a real glass has, and the composition may really crystallise or unmix. VASP then calculated the cells in r²SCAN+rVV10 at one k-point, without spin. A cell counts as relaxed if no force is over 0.15 eV/Å. A learned potential proposes how the ions follow a strain or a field, and directions in which it slides are pinned. That can leave one cell's modulus a fifth too high. The moduli are Voigt's averages, an upper bound. Neighbours are counted within 1.32 times the cation's usual distance to its three nearest anions, and their means are over the cations. The mean bond length averages each kind of bond's median. The formation energy is from the elements' crystals and molecules, whose runs had their own cutoff and k-meshes, with no correction. The electrons' responses are plain r²SCAN's. The spectrum is of independent electrons on a finer mesh, with the empty bands raised by HSE06's shift. Tauc's line is fitted where α is 30,000 to 200,000 per cm, and no gap is given where it ends well below the cells' lowest transitions. The index is at 633 nm, from ε∞ in a finite field, with that spectrum's dispersion.", "check_against_measurements": {"summary": "Against measurements on dense films and bulk glasses of oxides and oxynitrides, this method's mean error, and its root-mean-square error in a change, were: density 1% low and 5% (45 cases); Young's modulus 18% low and 21% (29 cases); index 1% high and 3% (34 cases); dielectric constant κ 3% low and 37% (76 cases); Tauc gap 13% low and 23% (31 cases, and 1 with no value). Over amorphous materials of all sorts, they were 1% high and 2% for 50 bond lengths, and 1% high and 13% for 53 coordination numbers. No formation energy or thermal conductivity was compared.", "properties": {"density": {"bar": "met", "least_change_taken_as_resolved": "12%"}, "Young's modulus": {"bar": "missed, with an error in a change of 21% (23% among films), against a bar of 11% and 64% for predicting no change", "least_change_taken_as_resolved": "26%"}, "refractive index": {"bar": "missed, with an error in a change of 4.1% among films, against a bar of 3.5% and 19% for predicting no change", "least_change_taken_as_resolved": "7%"}, "dielectric constant κ": {"bar": "missed, with an error in a change of 37% (45% among films), against a bar of 15% and 90% for predicting no change", "least_change_taken_as_resolved": "57%"}, "Tauc gap": {"bar": "missed, with an error in a change of 23%, against a bar of 9% and 39% for predicting no change", "least_change_taken_as_resolved": "26%"}, "mean bond length": {"bar": "missed, with an error in a change of 2.7% among films, against a bar of 2% and 22% for predicting no change", "least_change_taken_as_resolved": "4%"}, "mean coordination number": {"bar": "missed, with an error in a change of 13% (15% among films), against a bar of 10% and 69% for predicting no change", "least_change_taken_as_resolved": "17%"}}}, "known_limit": "In the comparison with measurements, five of nine films with much La or Zr had a calculated κ of 1.6 to 1.8 times the measured one, though two of LaLuO₃ had a third too little. So a rise in κ that comes from adding either may not be real.", "atoms_in_the_cell": {"Al": 20, "Ba": 6, "O": 64, "Zr": 14}, "density_g_per_cm3": 4.288, "youngs_modulus_gpa": 101.344, "mean_coordination": 5.325, "mean_bond_length_angstrom": 2.128, "formation_energy_ev_per_atom": -3.391, "static_dielectric_constant": 13.133, "refractive_index": 1.854, "tauc_gap_ev": 5.69, "bulk_modulus_gpa": 68.348, "shear_modulus_gpa": 40.445, "electronic_dielectric_constant": 3.351, "hse06_gap_between_levels_at_gamma_ev": 5.586, "failures": [], "structure_from_the_learned_potential": {"cubic_cell_side_angstrom": 11.265, "positions_angstrom": {"Al": [[6.385, 0.057, 6.729], [4.895, 2.279, 2.871], [3.946, 6.728, 4.811], [7.316, 10.693, 9.593], [4.41, 0.903, 8.944], [3.521, 4.494, 7.179], [5.079, 0.123, 0.596], [10.821, 4.558, 3.135], [4.673, 10.769, 4.402], [10.592, 10.051, 9.061], [11.061, 7.543, 9.98], [7.579, 9.822, 1.027], [0.981, 4.815, 9.291], [3.715, 9.007, 1.709], [1.939, 6.652, 2.247], [6.327, 7.36, 2.618], [5.386, 4.002, 9.691], [7.321, 8.953, 5.238], [3.458, 1.561, 5.808], [9.039, 7.761, 7.393]], "Ba": [[8.277, 5.581, 4.935], [8.042, 0.963, 3.487], [2.027, 2.675, 1.288], [10.61, 8.717, 1.871], [3.719, 7.267, 10.296], [0.749, 6.285, 6.369]], "O": [[9.568, 2.357, 9.652], [2.963, 1.023, 10.067], [3.356, 10.851, 5.605], [2.732, 9.548, 9.101], [4.406, 1.468, 1.422], [8.409, 4.902, 10.899], [1.198, 6.495, 9.779], [5.051, 6.229, 3.545], [8.866, 2.215, 1.103], [7.766, 8.215, 1.705], [10.139, 0.86, 5.116], [4.3, 3.129, 6.327], [4.137, 8.373, 5.423], [1.117, 3.328, 10.204], [1.959, 4.133, 7.928], [6.161, 10.319, 5.256], [0.408, 0.332, 9.316], [8.425, 6.174, 7.846], [5.014, 7.88, 1.508], [3.707, 10.205, 0.425], [2.405, 7.176, 3.913], [6.458, 3.126, 2.655], [10.688, 5.064, 8.546], [6.311, 10.782, 1.706], [6.392, 6.783, 9.908], [1.961, 2.02, 5.065], [7.039, 7.678, 4.17], [9.181, 11.043, 9.781], [2.094, 8.287, 1.516], [7.4, 9.262, 10.613], [5.795, 0.239, 10.211], [8.659, 9.909, 4.595], [3.056, 1.323, 7.603], [5.267, 2.457, 8.812], [6.852, 4.393, 8.79], [3.267, 5.762, 6.059], [6.238, 5.118, 6.347], [6.84, 5.879, 1.644], [0.277, 9.239, 10.432], [4.999, 10.923, 7.742], [10.78, 4.483, 4.947], [7.618, 0.02, 7.943], [0.097, 2.893, 3.012], [2.985, 5.658, 1.254], [9.789, 7.207, 11.12], [9.982, 7.958, 5.923], [10.141, 8.311, 8.642], [6.673, 1.596, 5.994], [3.786, 9.901, 3.196], [4.748, 7.857, 7.972], [11.239, 2.166, 7.258], [8.483, 2.999, 7.332], [5.378, 4.143, 0.131], [10.262, 10.617, 7.396], [7.413, 8.327, 6.914], [4.656, 1.251, 4.273], [1.688, 8.91, 6.425], [0.378, 5.945, 2.479], [4.445, 5.094, 8.615], [0.584, 0.401, 0.7], [9.125, 4.636, 2.669], [9.08, 10.752, 1.226], [0.462, 9.766, 3.984], [3.825, 3.646, 2.915]], "Zr": [[6.261, 6.478, 7.925], [3.627, 9.353, 7.297], [7.808, 6.977, 11.258], [10.001, 0.918, 0.082], [10.397, 10.012, 5.475], [1.91, 10.615, 10.637], [7.85, 3.929, 1.364], [1.488, 2.016, 8.646], [8.932, 4.305, 8.969], [9.491, 1.293, 7.924], [6.273, 3.219, 7.053], [4.748, 5.026, 1.897], [0.115, 2.448, 5.039], [2.285, 9.181, 4.557]]}}, "structure_relaxed_by_dft": {"cubic_cell_side_angstrom": 11.238, "positions_angstrom": {"Al": [[6.369, 0.057, 6.696], [4.877, 2.272, 2.894], [3.919, 6.693, 4.798], [7.305, 10.664, 9.558], [4.397, 0.904, 8.923], [3.522, 4.479, 7.191], [5.07, 0.134, 0.599], [10.757, 4.521, 3.097], [4.649, 10.741, 4.39], [10.572, 10.032, 9.059], [11.046, 7.522, 9.965], [7.569, 9.805, 1.02], [0.988, 4.81, 9.316], [3.71, 8.993, 1.703], [1.939, 6.608, 2.21], [6.322, 7.347, 2.614], [5.417, 3.984, 9.684], [7.313, 8.94, 5.228], [3.431, 1.563, 5.796], [9.023, 7.746, 7.378]], "Ba": [[8.247, 5.549, 4.921], [8.076, 0.978, 3.457], [1.992, 2.635, 1.334], [10.579, 8.706, 1.865], [3.736, 7.285, 10.275], [0.74, 6.268, 6.376]], "O": [[9.529, 2.347, 9.573], [2.966, 1.037, 10.058], [3.322, 10.82, 5.583], [2.695, 9.549, 9.064], [4.377, 1.456, 1.448], [8.395, 4.897, 10.854], [1.224, 6.487, 9.801], [5.037, 6.205, 3.536], [8.835, 2.212, 1.049], [7.764, 8.205, 1.71], [10.068, 0.879, 5.216], [4.291, 3.117, 6.326], [4.09, 8.349, 5.388], [1.083, 3.314, 10.224], [1.971, 4.121, 7.959], [6.132, 10.283, 5.239], [0.39, 0.349, 9.35], [8.408, 6.166, 7.827], [5.021, 7.89, 1.516], [3.717, 10.177, 0.412], [2.38, 7.123, 3.885], [6.432, 3.112, 2.671], [10.688, 5.089, 8.541], [6.306, 10.767, 1.704], [6.358, 6.745, 9.893], [1.95, 2.033, 5.031], [7.022, 7.657, 4.171], [9.151, 11.005, 9.753], [2.096, 8.261, 1.51], [7.375, 9.233, 10.582], [5.783, 0.236, 10.184], [8.649, 9.9, 4.592], [3.034, 1.313, 7.584], [5.274, 2.446, 8.79], [6.856, 4.373, 8.749], [3.253, 5.737, 6.062], [6.203, 5.117, 6.329], [6.825, 5.875, 1.638], [0.276, 9.218, 10.425], [4.981, 10.911, 7.711], [10.755, 4.482, 4.917], [7.605, 0.007, 7.904], [0.01, 2.829, 3.005], [3.017, 5.641, 1.217], [9.773, 7.195, 11.101], [9.952, 7.932, 5.9], [10.133, 8.289, 8.621], [6.688, 1.588, 5.956], [3.748, 9.905, 3.173], [4.721, 7.845, 7.922], [0.002, 2.176, 7.25], [8.493, 3.037, 7.244], [5.497, 4.081, 0.16], [10.278, 10.593, 7.396], [7.401, 8.32, 6.906], [4.632, 1.25, 4.292], [1.625, 8.912, 6.375], [0.387, 5.867, 2.413], [4.448, 5.069, 8.625], [0.599, 0.39, 0.731], [9.063, 4.606, 2.652], [9.07, 10.732, 1.204], [0.452, 9.791, 3.946], [3.804, 3.639, 2.935]], "Zr": [[6.25, 6.477, 7.902], [3.583, 9.346, 7.264], [7.793, 6.962, 11.23], [9.999, 0.928, 0.051], [10.399, 9.979, 5.477], [1.903, 10.593, 10.645], [7.791, 3.902, 1.315], [1.483, 2.019, 8.655], [8.928, 4.294, 8.932], [9.466, 1.29, 7.83], [6.266, 3.208, 7.024], [4.757, 4.992, 1.903], [0.099, 2.453, 5.047], [2.261, 9.149, 4.507]]}}, "run_times": ["melt and quench on the learned potential PET-MAD-S 1.6 (with VASP's single points, to correct its pressure), 6 runs (104 atoms): 6,715 to 6,914 s each on 4 vCPUs (AMD EPYC).", "r²SCAN+rVV10 relaxation in VASP, 6 runs (104 atoms): 460 to 1,580 s each on 16 vCPUs (AMD EPYC).", "r²SCAN response to a field in VASP, 4 runs (104 atoms): 1,647 to 6,698 s each on 16 vCPUs (AMD EPYC).", "r²SCAN+rVV10 force constants in VASP, 4 runs (104 atoms): 618 to 877 s each on 16 vCPUs (AMD EPYC).", "r²SCAN+rVV10 elastic constants in VASP, 6 runs (104 atoms): 766 to 1,425 s each on 16 vCPUs (AMD EPYC, Intel Xeon).", "HSE06 levels in VASP, 4 runs (104 atoms): 321 to 384 s each on 16 vCPUs (AMD EPYC).", "r²SCAN optical spectrum in VASP, 4 runs (104 atoms): 806 to 1,556 s each on 16 vCPUs (AMD EPYC, Intel Xeon)."]}